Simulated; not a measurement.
{"fragment": "I", "formula": "I", "covered_by": "CH2CHCH2*, 7 in the cell, or 4.4 a nm²", "face": "MnP-type RhSi(011)", "about": "Part of a network of reactions for the thermal atomic layer deposition of RhSi on itself. The slab was cut from the crystal at rev-vdW-DF2's lattice (a = 5.570, b = 3.107, c = 6.393 Å), and is 7.0 Å thick, with its lowest 50% of atoms held and Si outermost. In rev-vdW-DF2 it had the lowest surface energy of 38 endings of 9 low-index faces that aren't polar, each in its smallest cell, at chemical potentials midway between those of the film's equilibria with its two neighbouring solids. In rev-vdW-DF2's tests of this slab with Cl, CO and an adatom, a finer k-mesh than the energies' moved an energy of adsorption by up to 0.02 eV (1.2%), and more held layers by 0.05 eV (3.8%), where the percentages are of those energies' mean size. The film is taken to be this form of the crystal, though it may grow in another, or be amorphous.", "method": "Plane-wave PAW DFT in our DFT code. rev-vdW-DF2 made the structures and vibrations, from starts that learned potentials proposed, and r²SCAN+rVV10, optB88-vdW and RPBE are single points on those structures. optB88-vdW is close kin to rev-vdW-DF2, so their agreement shows little. RPBE has no dispersion, so it binds large fragments too weakly, to the slab and to each other. A star marks what is adsorbed. Energies are electronic, with no zero-point energy unless they say so. PET-MAD ran with D3 dispersion. The slab is Rh48Si48, with its lowest 48 atoms held, in a cell of 1.58 nm² by 25 Å, with a dipole correction. Its k-mesh is 2×2 shifted for structures and 2×2 shifted for energies, which are extrapolated from a Gaussian smearing of 0.2 eV. Each energy had a search for lower electronic states. rev-vdW-DF2's also tested for a magnet, and the other methods have spin only where it found one. In a bond or a structure the slab's atoms are marked (s) and the layer's (l), and z is from the slab's highest atom under the layer alone. Atoms count as bonded within 1.22 times the sum of their covalent radii plus 0.1 Å, and hollows of different stacking aren't told apart. Wavenumbers are with the slab held still, so by the reduced mass the stretch of a bond to one of its atoms is too low, by up to about half where that atom is much the lighter. The layer is held still too, so the stretch of a heavy atom's bond to one of its light atoms can be several times too low. The layer's copies are spectators, and whatever the equation names is added to them. Every structure has that same count, which stay whole on the slab but are arranged anew, and its energy is taken against the layer alone, as its own search arranged it, which needn't be the lowest way. What is added can squeeze the spectators into the rest of a small cell, which can cost more than on a wide face at this coverage. Only a metal atom that is added, bare or in a complex, may bond to spectators, and not if one of its ligands is their like. Any other bond to one counts as another species, and so as another step. Whether such a layer would form, or last at a process's temperature, isn't tested here.", "the_layer_alone_in_rev-vdW-DF2": {"copies_by_their_bonds": {"C to 1 Si": 4, "C to 1 Rh (×2); C to 1 Si": 2, "C to 1 Rh; C to 1 Si (×2)": 1}}, "known_errors": ["Against 9 binding energies of H, O and small molecules on Ru, Rh and Ir, derived from measurements, the mean absolute error was 0.33 eV (29% of the mean size) in rev-vdW-DF2, 0.49 (43%) in r²SCAN+rVV10, 0.33 (29%) in optB88-vdW and 0.29 (25%) in RPBE. In rev-vdW-DF2, all of them were too strong. RPBE's error is mostly that of NH₃ and two alkanes, which it binds too weakly or not at all. In rev-vdW-DF2, 7 differences between them of over 0.2 eV (0.61 on average) were 25% off, and 100% had the right sign. So rev-vdW-DF2 missed our pass mark (0.2 eV and 25%, with differences under 50% off and 85% right in sign). Trends between faces are barely tested. No measured case had a halogen, a precursor or a large ligand, or was on Mo or a compound.", "That check is of clean faces. Among spectators only two values were checked, water's binding among O on Ru and CO's barrier to burning among O on Rh (with 0.44 of a layer, against the measured 0.5), and the mean absolute error was 0.18 eV (20% of the mean size) in rev-vdW-DF2, 0.33 (37%) in r²SCAN+rVV10, 0.18 (21%) in optB88-vdW and 0.27 (30%) in RPBE. These are too few for a pass.", "A lower arrangement may exist. A fragment that is no step's reactant has seldom had such a start.", "Of 161 random states and tops on covered faces, a search twice as long from another seed found one lower by over 0.1 eV for 29 (18%), by 1.12 eV at most, and only a higher one for 25. It found one for 1 of the 2 that had none.", "In 14 random cases with no spin in the narrower cells, VASP's r²SCAN+rVV10 gave the saddles' heights over their two ends within 0.008 eV of this program's on average (1.0% of their mean size), and 0.04 eV at worst."], "search": "The learned potential PET-MAD relaxed 64 starts, and then 64 changes to the lowest. Some were set aside, as it bonded to a spectator (3 starts); two spectators came within bonding distance (1 start). Another learned potential relaxed the lowest again. DFT relaxed 4 of the proposed structures.", "reaction": "I(g) → I*", "its_energy_eV": {"covered": {"rev-vdW-DF2": -2.06, "r²SCAN+rVV10": -2.13, "optB88-vdW": -1.99, "RPBE": -0.95, "range": "1.18 eV, 66% of their mean size (0.14 eV without RPBE)", "signs": "agree"}, "clean": {"rev-vdW-DF2": -2.57, "r²SCAN+rVV10": -2.59, "optB88-vdW": -2.54, "RPBE": -1.91}}, "rise_from_the_clean_face_eV": {"rev-vdW-DF2": 0.51, "r²SCAN+rVV10": 0.46, "optB88-vdW": 0.56, "RPBE": 0.96, "range": "0.50 eV, 80% of their mean size (0.10 eV without RPBE)", "signs": "agree"}, "in_rev-vdW-DF2": {"bonded": "I to 2 Rh", "bonded_on_the_clean_face": "I to 2 Rh and 1 Si", "bonds_to_the_slab_Å": {"I1–Rh(s)": [2.69, 2.76]}, "bader_charge_e": -0.16, "work_function_eV": {"the_layer_alone": 4.34, "with_it": 4.25}, "wavenumbers_cm-1": "75 102 129", "to_the_nearest_spectators_Å": ["I1–H(l) 2.68", "I1–H(l) 2.93", "I1–C(l) 3.29"], "structure_Å": "I1 0.00 0.00 1.38; Rh(s) -0.80 1.08 -1.03; Rh(s) 1.26 -0.88 -0.82; H(l) 2.38 0.85 2.28; H(l) -0.94 2.62 2.31; C(l) -3.24 0.06 1.98"}, "run_times": ["a search for a fragment's layers with the learned potential PET-MAD (208 atoms): 9,397 s on 16 vCPUs (AMD EPYC).", "anneals by molecular dynamics, and relaxations with a learned potential, and not DFT (152 atoms): 125 s on one shared H100.", "relaxations with a learned potential, and not DFT, 2 runs (152 to 153 atoms): 2 to 3 s each on one shared H100.", "rev-vdW-DF2 relaxation of a slab in our DFT code, 9 runs (152 to 153 atoms): 163 to 674 s each on 16 vCPUs (AMD EPYC, Intel Xeon).", "rev-vdW-DF2 single point on a slab in our DFT code, with a search for lower electronic states, 4 runs (152 to 153 atoms): 43 to 594 s each on 16 vCPUs (AMD EPYC, Intel Xeon).", "a search for a fragment's poses with the learned potential PET-MAD (97 atoms): 82 s on 16 vCPUs (Intel Xeon).", "a search for a fragment's poses among spectators with the learned potential PET-MAD (153 atoms): 1,802 s on 16 vCPUs (Intel Xeon).", "r²SCAN+rVV10 single point on a slab in our DFT code, with a search for lower electronic states, 2 runs (152 to 153 atoms): 252 to 298 s each on 16 vCPUs (AMD EPYC, Intel Xeon).", "optB88-vdW single point on a slab in our DFT code, with a search for lower electronic states, 2 runs (152 to 153 atoms): 68 to 163 s each on 16 vCPUs (AMD EPYC, Intel Xeon).", "RPBE single point on a slab in our DFT code, with a search for lower electronic states, 2 runs (152 to 153 atoms): 43 to 49 s each on 16 vCPUs (AMD EPYC, Intel Xeon).", "rev-vdW-DF2 force constants of an adsorbate by finite differences in our DFT code (153 atoms): 157 s on 16 vCPUs (AMD EPYC)."]}